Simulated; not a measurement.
{"formula": "ZnSe", "space_group": "F-43m", "property": "Seebeck coefficient against doping and temperature", "of": {"carriers": "electrons"}, "method": {"name": "Boltzmann equation at a constant relaxation time, on r²SCAN's bands with spin–orbit coupling", "program": "The DFT code and BoltzTraP2 26.3.1", "known_error": "In our only tests with gaps over 1 eV in r²SCAN, on three oxides and TiCoSb, whose gaps reach 2.2 eV, it fell short of all 14 measured coefficients, typically by a third."}, "notes": ["BoltzTraP2 interpolated the bands from 92 k-points that symmetry leaves distinct, and misses further points near the edges by about 1 meV.", "Each mass is that of one parabolic band with as many electrons and the same conductivity or Seebeck coefficient.", "While one sign of carrier conducts, the coefficient depends on how the relaxation time changes with energy, and not on its length. The second set of values has scattering in proportion to the density of states, which in doped crystals missed measurements by more, nearly always falling short, and sometimes had the wrong sign.", "The highest power factor is sought among the dopings of 10¹⁷ to 10²¹ per cm³ that give the coefficient the carriers' own sign, and leave the Fermi level within 0.5 eV of the gap.", "Doping only moves the Fermi level in the static crystal's bands, which is crude at 10²¹ per cm³. Phonon drag and polarons are left out, and whether the crystal can be so doped or so heated isn't calculated.", "The remaining notes are on the crystal's structure and ground state.", "The gap in r²SCAN is typically 20 to 30% too narrow, by our tests."], "caution": "Some of these results are doubtful; see the notes after them.", "values": {"net_doping_per_cm3": [1e+18, 1e+19, 1e+20, 1e+21], "seebeck_coefficient_microvolt_per_K": {"300 K": [-233, -81, -22, null], "600 K": [-322, -145, -44, null], "900 K": [-378, -192, -66, null]}, "seebeck_coefficient_with_scattering_by_density_of_states_microvolt_per_K": {"300 K": [-184, -48, -5, null], "600 K": [-267, -97, -12, null], "900 K": [-318, -136, -20, null]}, "conductivity_over_relaxation_time_1e18_per_ohm_m_s": {"300 K": [0.21, 1.9, 14, null], "600 K": [0.2, 1.8, 13, null], "900 K": [0.18, 1.7, 13, null]}, "undoped_seebeck_coefficient_microvolt_per_K": {"900 K": -672}, "undoped_seebeck_coefficient_with_scattering_by_density_of_states_microvolt_per_K": {"900 K": -966}, "undoped_conductivity_over_relaxation_time_1e18_per_ohm_m_s": {"900 K": 9.5e-05}, "undoped_carriers_of_each_sign_per_cm3": {"900 K": 440000000000000.0}, "fermi_level_above_the_conduction_band_bottom_eV": {"300 K": [0.0, 0.12, 0.48, null], "600 K": [-0.06, 0.1, 0.47, null], "900 K": [-0.14, 0.07, 0.46, null]}, "conductivity_mass_in_electron_masses": {"300 K": [0.13, 0.15, 0.21, null], "600 K": [0.14, 0.15, 0.21, null], "900 K": [0.15, 0.16, 0.22, null]}, "seebeck_mass_in_electron_masses": {"300 K": [0.13, 0.13, 0.16, null], "600 K": [0.13, 0.13, 0.16, null], "900 K": [0.14, 0.14, 0.16, null]}, "highest_power_factor_over_relaxation_time_1e10_W_per_m_K2_s": {"300 K": 1.4, "600 K": 3.9, "900 K": 6.9}, "doping_at_that_power_factor_per_cm3": {"300 K": 4e+18, "600 K": 1e+19, "900 K": 2e+19}, "seebeck_coefficient_at_that_power_factor_microvolt_per_K": {"300 K": -132, "600 K": -137, "900 K": -135}, "gap_of_these_bands_eV": 1.74}, "structure": {"cell": {"a": 5.666}, "sites": [["Zn", "4a", 0, 0, 0], ["Se", "4c", 0.25, 0.25, 0.25]], "relaxed_in": "r²SCAN", "starting_structure": "a measured one from the Crystallography Open Database"}, "ground_state": {"method": "r²SCAN", "program": "dft", "energy_above_hull_meV_per_atom": 0, "magnetic_order": "none"}, "notes_on_the_results": {"notes": ["The bands have a gap of 1.74 eV, against a gap of 1.86 eV without spin–orbit coupling.", "Within 0.3 eV of their bottom, the conduction bands have minima at Γ (one valley).", "The undoped values hang on the gap, and the coefficient above all on the assumption that electrons and holes have the same relaxation time. At 900 K they hold only for a perfect crystal, since a real one's defects can outnumber so few carriers. At 900 K the coefficient can be tens of μV/K off, since the sums count no state over 18 kT from the Fermi level. At 300 and 600 K the gap is too wide for the sums to give them.", "A null Seebeck coefficient at one doping is where the Fermi level would lie over 0.5 eV beyond the gap, which wasn't calculated."]}, "run_times": {"this_property": ["r²SCAN+SOC single point with band energies, 4 runs (2 atoms, 6×6×6 k-mesh): from 4 s (bands at 7 k-points) to 8 s (bands at 52 k-points) on 4 vCPUs, summing to 23 s.", "BoltzTraP2, band interpolation and Boltzmann transport (2 atoms, 8 bands, 92 irreducible k-points): 17 s on 4 vCPUs (AMD EPYC).", "BoltzTraP2, band interpolation and search for valleys (2 atoms, 8 bands, 92 irreducible k-points): 32 s on 4 vCPUs (AMD EPYC).", "Together these used 4.8 vCPU-minutes."]}}